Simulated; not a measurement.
{"formula": "CaLaMg2Co", "space_group": "P4/mmm", "property": "magnetic ordering temperature, exchange couplings and magnons", "method": {"name": "r²SCAN linear response, with a classical Monte Carlo", "program": "The DFT code and UppASD 6.0.2"}, "notes": ["The spins are turned slightly, with all the electrons free to relax, and the energy is mapped on E = −Σ J e·e over pairs of unit vectors, so a positive J favours parallel spins.", "The Curie–Weiss temperature is much rougher than an ordering temperature, and can have the wrong sign where couplings compete.", "A coupling's neighbours are the number of such pairs that an atom of its first site has, on average.", "The remaining notes are on the crystal's structure and ground state.", "r²SCAN puts the magnetic metals Cr, Fe and Co too low in energy beside many of their compounds, so one that has been made can seem unstable, most of all where that element is among its competing phases.", "r²SCAN can give a metal moments that are too large, or that the real one lacks, and can choose the wrong order."], "caution": "Some of these results are doubtful; see the notes after them.", "structure": {"cell": {"a": 5.244, "c": 4.963}, "sites": [["Ca", "1a", 0, 0, 0], ["La", "1c", 0.5, 0.5, 0], ["Mg", "2e", 0, 0.5, 0.5], ["Co", "1d", 0.5, 0.5, 0.5]], "relaxed_in": "r²SCAN", "starting_structure": "a calculated one from the Alexandria database"}, "values": {"neel_temperature_K": 158, "mean_field_temperature_K": 202, "curie_weiss_temperature_K": -69, "model_keeps_the_order": true, "magnon_bandwidth_meV": 271, "fastest_magnon_speed_km_per_s": 98, "mean_spins_with_what_they_induce_μB": {"Co": 0.49}, "chief_couplings": [{"pair": "Co–Co", "distance_Å": 4.96, "neighbours": 2, "spins": "opposed", "J_meV": -3.3}, {"pair": "Co–Co", "distance_Å": 5.24, "neighbours": 4, "spins": "opposed", "J_meV": -8.2}, {"pair": "Co–Co", "distance_Å": 7.22, "neighbours": 8, "spins": "parallel", "J_meV": 0.7}, {"pair": "Co–Co", "distance_Å": 7.42, "neighbours": 4, "spins": "parallel", "J_meV": 1.3}, {"pair": "Co–Co", "distance_Å": 8.92, "neighbours": 8, "spins": "opposed", "J_meV": 0.43}, {"pair": "Co–Co", "distance_Å": 9.93, "neighbours": 2, "spins": "parallel", "J_meV": 3.4}, {"pair": "Co–Co", "distance_Å": 19.85, "neighbours": 2, "spins": "parallel", "J_meV": 0.7}]}, "ground_state": {"method": "r²SCAN", "program": "dft", "energy_above_hull_meV_per_atom": 122, "magnetic_order": "antiferromagnetic"}, "notes_on_the_results": {"notes": ["In this calculation it is a metal.", "All of one atom's couplings add up to: Co +52.2 meV. In such a sum each counts as positive where it favours this order. The model fades them out between 12 and 24 Å, and each sum is of the faded ones, though the chief couplings are given whole. In the model, parallel spins lie 35 meV per spin above this order, with the structure held.", "In the model this order is stable against every small turn, so no spiral, canting or other order lies lower.", "Moments this small change their size as they turn, which the model leaves out, so the temperatures may be wrong by a factor of two or more.", "The magnons are from linear spin-wave theory without anisotropy. The higher magnons would be broadened by the electrons' spin flips. The model holds these small moments at a fixed size, so its magnons may be far off.", "The response is on a k-mesh of 343 points, with a smearing of 0.1 eV.", "A metal's distant couplings converge slowly. In our test on 142 metals of up to 16 atoms, by the force theorem, a k-mesh 1.5 times as fine, with the couplings faded out by 36 Å, changed the mean-field temperature by a median 1%. It changed those stiffnesses and magnon speeds that we would give as values by a median 3%, and one in ten by over 14%, and it reversed the order's stability against small turns in 9 of the metals."]}, "run_times": {"this_property": ["r²SCAN single point (10 atoms, 75 k-points, spin-polarised, light settings): 8 s on 4 vCPUs (AMD EPYC).", "r²SCAN single point with exchange couplings (10 atoms, 7×7×7 k-mesh, spin-polarised): 9.6 min on 8 vCPUs (Intel Xeon).", "UppASD, classical Heisenberg Monte Carlo temperature scan with the model's ground state and spin waves (2 spins and 436 couplings per cell, supercells of some thousands of spins): 3.2 min on 2 vCPUs (AMD EPYC).", "Together these used 84 vCPU-minutes."]}}